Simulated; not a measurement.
{"formula": "CaH2", "space_group": "Pnma", "property": "effective masses", "method": {"name": "r²SCAN without spin–orbit coupling or phonons, as the bare bands' conductivity masses, averaged over each edge's carriers at 300 K", "program": "Our DFT code and BoltzTraP2 26.3.1", "known_error": "In our tests against HSE06 with spin–orbit coupling, r²SCAN's mean masses were 8% off for the electrons of 12 semiconductors and 13% off for the holes of nine, which were mostly too light."}, "notes": ["A carrier's mass is the harmonic mean over directions.", "The distance to the next band is the least at one k-point, among the states within 0.1 eV of the edge.", "Coordinates of k are in the reciprocal axes of the conventional cell.", "The remaining notes are on the crystal's structure and ground state.", "The gap in r²SCAN is typically 20 to 30% too narrow, by our tests."], "caution": "The crystal's structure or ground state is in some doubt; see the notes after the results.", "values": {"electron_mass_mₑ": 0.78, "electron_masses_by_direction_mₑ": {"along b": 0.55, "along a": 0.9, "along c": 1.1}, "electron_density_of_states_mass_mₑ": 2.0, "effective_density_of_conduction_states_at_300_K_per_cm3": 7e+19, "conduction_bottom_at": "near k = (0.43, 0.38, 0)", "distance_to_the_next_conduction_band_eV": 0.0, "hole_mass_mₑ": 1.8, "hole_masses_by_direction_mₑ": {"along b": 1.3, "along a": 1.6, "along c": 3.4}, "hole_density_of_states_mass_mₑ": 3.3, "effective_density_of_valence_states_at_300_K_per_cm3": 1.5e+20, "valence_top_at": "near k = (0.33, 0, 0)", "distance_to_the_next_valence_band_eV": 0.06}, "structure": {"cell": {"a": 5.888, "b": 3.555, "c": 6.759}, "sites": [["Ca", "4c", 0.2392, 0.25, 0.1111], ["H", "4c", 0.3557, 0.25, 0.4278], ["H", "4c", 0.4737, 0.25, 0.8238]], "relaxed_in": "r²SCAN", "starting_structure": "a measured one from the Crystallography Open Database"}, "ground_state": {"method": "r²SCAN", "program": "our DFT code", "energy_above_hull_meV_per_atom": 0, "magnetic_order": "none"}, "notes_on_the_results": {"notes": ["The remaining notes are on the crystal's structure and ground state.", "Only estimates put some other structures of this formula higher, so one may still be lower. They rest partly on a stored DFT result in VASP's r²SCAN, shifted by a fit to the scale of our DFT code's r²SCAN, and partly on a structure that a learned potential relaxed, and DFT didn't."]}, "run_times": {"this_property": ["Our DFT code, r²SCAN single point with band energies, 2 runs (12 atoms, 60 k-points): 5 s (bands at 2 k-points) and 17 s (bands at 78 k-points) on 4 vCPUs.", "Our DFT code, r²SCAN single point with band energies, 5 runs (12 atoms, 60 k-points): from 4 s (bands at 238 k-points) to 8 s (bands at 275 k-points) on 16 vCPUs (AMD EPYC), summing to 29 s.", "BoltzTraP2, band interpolation and Boltzmann transport (12 atoms, 8 bands, 709 irreducible k-points): 46 s on 4 vCPUs (AMD EPYC).", "Together these used 12 vCPU-minutes."]}}